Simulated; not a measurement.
{"formula": "Cu2ZnGeSe2S2", "space_group": "Pmn2_1", "property": "point defect", "of": {"defect": "Se vacancy"}, "method": {"name": "DD-RSH-CAM supercell at one k-point, with the atoms held where r²SCAN left them after a search in PBEsol, and corrected for its size", "program": "VASP 6.6.1, with our DFT code for the band gap and the permittivities, and pydefect 0.10.1 for the correction", "known_error": "Seven anion vacancies' levels were 0.2 eV from measured ones on average."}, "notes": ["Charges from +2 to 0 were calculated, in a supercell of 64 atoms whose images lie 12.0 Å apart. There, at one mean-value k-point, away from Γ, VASP relaxed six defect structures with PBEsol, and then, with r²SCAN, the best at each charge that the defect held. A relaxation stops, often at its first step in the second functional, once it is predicted to gain under 4 meV more in the first or 8 meV in the second, and that gain is counted. One that runs out of steps may have up to 50 meV left. The size correction (after Kumagai and Oba) uses a static permittivity of 10.4 to 11.2 by axis.", "The remaining notes are on the crystal's structure and ground state.", "r²SCAN puts Cu's and Ag's filled d levels too high, so such a compound's gap is typically 0.6 to 1.1 eV too narrow, and can close."], "caution": "Some of these results are doubtful; see the notes after them.", "structure": {"cell": {"a": 7.672, "b": 6.646, "c": 6.309}, "sites": [["Cu", "4b", 0.249, 0.1895, 0], ["Zn", "2a", 0, 0.3541, 0.485], ["Ge", "2a", 0, 0.6616, 0.9889], ["Se", "4b", 0.2479, 0.8385, 0.1195], ["S", "2a", 0, 0.3431, 0.1126], ["S", "2a", 0, 0.6768, 0.6288]], "relaxed_in": "r²SCAN", "starting_structure": "a calculated one from the Materials Project"}, "values": {"host_band_gap_eV": 1.99, "stable_charges": [0], "further_charges_may_be_stable": true, "transition_levels": []}, "ground_state": {"method": "r²SCAN", "program": "our DFT code", "energy_above_hull_meV_per_atom": 7, "magnetic_order": "none"}, "notes_on_the_results": {"notes": ["VASP then ran DD-RSH-CAM on one of the defect's structures and on the perfect cell, with the atoms held. Those are the states that were stable in r²SCAN or might become so, and the hybrid hasn't tested any other charge. The valence-band top is the perfect cell's highest level, moved by r²SCAN's step from its k-point to the true top, and the gap of 2.0 eV is DD-RSH-CAM's by our DFT code. DD-RSH-CAM's share of exact exchange falls from 100% at short range to 12% at long range, which is the inverse of the crystal's electronic permittivity, and is half way between at 0.4 Å. In our tests DD-RSH-CAM gives Cu₂O its measured gap, but makes those of CuCl, CuBr and CuI 0.5 to 0.8 eV too wide.", "The defect is neutral at every Fermi level, with no level found in the gap. No positive state was found to be stable in the gap. No negative state was found to be stable in the gap.", "Counting from the valence-band top, the study from r²SCAN's energies, in HSE06's gap of 1.5 eV, has no level in the gap.", "At a charge of 0, its nearest Ge (at first 2.38 Å away) moves about 0.5 Å inwards, its 2 nearest Cu (at first 2.41 to 2.45 Å away) move about 0.5 Å outwards, and its nearest Zn (at first 2.47 Å away) moves about 0.5 Å outwards.", "No run was made at a negative charge, since the search stops where PBEsol shows no level of the defect's own for more electrons, so such a state isn't ruled out.", "The remaining notes are on the crystal's structure and ground state.", "Learned potentials relaxed some other structures of this formula and put them higher, and DFT didn't calculate them, so one may still be lower."]}, "run_times": {"this_property": ["Our DFT code, r²SCAN DFPT permittivity and Born charges with their ground state (16 atoms, 120 k-points, further k-points of its own for the field's response): 2.3 min on 16 vCPUs (AMD EPYC).", "Our DFT code, RPA@r²SCAN dielectric matrix at one q-point with its ground state (16 atoms, 2 k-points, 1,342 empty bands, 150 eV screening cutoff): 44 s on 16 vCPUs (Intel Xeon).", "Our DFT code, DD-RSH-CAM single point (16 atoms, 54 k-points): 5.5 min on 16 vCPUs (Intel Xeon).", "Our DFT code, r²SCAN single point (16 atoms, 36 k-points): 24 s on 4 vCPUs (Intel Xeon Platinum 8488C).", "Our DFT code, HSE06 single point (16 atoms, 54 k-points): 2.1 min on 16 vCPUs (Intel Xeon).", "Our DFT code, r²SCAN single point with band energies (16 atoms, 64 k-points, bands at 4 k-points): 47 s on 4 vCPUs (Intel Xeon Platinum 8259CL).", "Our DFT code, r²SCAN DFPT Γ-point phonons, permittivity and Born charges with their ground state (16 atoms, 120 k-points, further k-points of its own for the field's response): 3.0 min on 16 vCPUs (AMD EPYC).", "pydefect, finite-size charge corrections, 3 runs: 2 s each on 4 vCPUs, summing to 6 s.", "Its runs, timed or not, include those on the perfect crystal, and the semilocal search for the defect's structures."]}}